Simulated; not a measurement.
{"formula": "ZnNiO(AsO4)", "space_group": "Pnma", "property": "Bader charges", "method": {"name": "r²SCAN+U (U = 2.4 eV on Ni), with Bader's analysis of the density", "program": "our DFT code", "known_error": "In our tests on over 100 crystals, our DFT code's and VASP's mean charges of an element differed by 0.01 e in the median, and by about 0.3 e at most, in perchlorates, where our DFT code's match a calculation with all the electrons."}, "notes": ["Sites are numbered by element in the order of the structure's list, and are given only where an element's atoms differ by 0.05 e or more.", "A Bader charge is not an oxidation state: in a salt it's usually smaller, and in an alloy it also counts how the atoms share the space.", "Our own script averages the atoms' charges, and gives any maximum of the density on a bond between two like atoms of a non-metal or metalloid to those atoms.", "The remaining notes are on the crystal's structure and ground state.", "In our tests on oxides, the gap in r²SCAN with a U missed measured ones by 0.5 eV on average, and was about as often too wide as too narrow.", "r²SCAN+U can choose the wrong magnetic order, or give one to a crystal that really has none."], "values": {"mean_charges_e": {"Zn": 1.38, "Ni": 1.52, "As": 2.85, "O": -1.15}, "charges_of_unlike_sites_e": {"O1": -1.22, "O2": -1.2, "O3": -0.96, "O4": -1.18}, "mean_basin_volumes_Å3": {"Zn": 11.2, "Ni": 7.6, "As": 7.5, "O": 13.5}}, "structure": {"cell": {"a": 7.807, "b": 5.951, "c": 8.08}, "sites": [["Zn", "4c", 0.0076, 0.25, 0.3102], ["Ni", "4a", 0, 0, 0], ["As", "4c", 0.3446, 0.25, 0.8202], ["O", "4c", 0.0028, 0.25, 0.5405], ["O", "4c", 0.1474, 0.25, 0.9057], ["O", "4c", 0.3924, 0.25, 0.4049], ["O", "8d", 0.1412, 0.5118, 0.2042]], "relaxed_in": "r²SCAN+U (U = 2.4 eV on Ni)", "starting_structure": "a calculated one from the Materials Project"}, "ground_state": {"method": "r²SCAN+U", "program": "our DFT code", "energy_above_hull_meV_per_atom": 77, "magnetic_order": "ferromagnetic"}, "notes_on_the_results": {"notes": ["The remaining notes are on the crystal's structure and ground state.", "The crystal's relaxation began in space group P2_12_12_1 with 32 atoms in the primitive cell, and ended within 0.03 Å of the higher symmetry of space group Pnma.", "The gap depends on the magnetic order: on the k-points of the final runs in r²SCAN+U, an order with opposed spins at +2.0 meV per Ni has a gap about 0.5 eV wider than the given order's."]}, "run_times": {"this_property": ["Our DFT code, r²SCAN+U single point with Bader charges (32 atoms, 128 k-points, spin-polarised): 2.6 min on 16 vCPUs (Intel Xeon)."]}}